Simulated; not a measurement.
{"formula": "YMgPt4", "space_group": "F-43m", "property": "orbital make-up of the electronic states", "method": {"name": "r²SCAN, with Löwdin's projections of the states", "program": "our DFT code", "known_error": "In our tests on 61 crystals, our DFT code and VASP agreed within 0.05 eV on a centre and 1 point on a share nine times in ten, but another choice of orbitals often changes a share by 10 to 60% of itself, and typically moves a centre by 0.1 eV, or by 0.3 for an early metal's d and 0.7 for a metal's p."}, "notes": ["Our DFT code projects the states on free atoms' orbitals, made orthogonal by Löwdin's method, and our own script averages over energy, so counts and shares are approximate.", "A shell's centre is the mean energy of the middle 80% of its filled states, over all its element's atoms, and its marks are the means around their 10% and 90% points. Its count includes its share of the bonds, so a formally empty shell has one too.", "Energies are from the Fermi level, and states are counted down to −12 eV, or −17 for Y 4d. A shell may have gaps between its marks, so its centre is a mean and needn't be a level. Weight in a distant band can pull a mark far out, and the centre too.", "Densities of states are of both spins, and are converged to about 5%, except beside narrow peaks and in dips. Those at the Fermi level are averaged over about 0.1 eV, so beside a steep edge they take in its tail.", "The rest of the states lies in shells that aren't named, such as most elements' outer s, or in no orbital, as between the atoms. Most metals' empty p shells aren't projected on, so their neighbours' counts and shares take in part of that weight.", "The d shell of Y is wide enough to take in part of the neighbours' states, so its weight in the filled states and at the Fermi level can be too high.", "These states are calculated without spin–orbit coupling, which would split Pt 5d."], "values": {"filled_shells": {"Y 4d": {"electrons_per_atom": 2.2, "centre_eV": -3.06, "lower_mark_eV": -5.9, "upper_mark_eV": -0.5}, "Pt 5d": {"electrons_per_atom": 9.0, "centre_eV": -3.53, "lower_mark_eV": -5.8, "upper_mark_eV": -1.3}}, "states_at_the_fermi_level_per_eV_per_atom": 0.36, "mean_states_per_eV_per_atom_in_ranges_from_the_fermi_level": {"−1.5 to 0 eV": 0.66, "−0.3 to 0 eV": 0.54, "0 to 0.3 eV": 0.37, "0 to 1.5 eV": 0.4}, "shares_at_the_fermi_level_percent": {"Pt 5d": 62, "Y 4d": 11, "the rest": 28}, "states_at_the_fermi_level_per_eV_per_atom_of_its_element": {"Y 4d": 0.23, "Pt 5d": 0.33}}, "structure": {"cell": {"a": 7.544}, "sites": [["Y", "4a", 0, 0, 0], ["Mg", "4c", 0.25, 0.25, 0.25], ["Pt", "16e", 0.6243, 0.6243, 0.6243]], "relaxed_in": "r²SCAN", "starting_structure": "a calculated one from the Alexandria database"}, "ground_state": {"method": "r²SCAN", "program": "our DFT code", "energy_above_hull_meV_per_atom": 39, "magnetic_order": "none"}, "notes_on_the_results": {"notes": ["Within 1.5 eV of the Fermi level the density of states, per eV and atom and averaged over about 0.1 eV, is highest (1.08) at −1.40 eV. Within 1.5 eV of the Fermi level it is lowest (0.24) at +1.30 eV.", "The remaining notes are on the crystal's structure and ground state.", "Spin–orbit coupling takes the ground state's density of states at the Fermi level from 0.36 to 0.46 per eV per atom."]}, "run_times": {"this_property": ["Our DFT code, r²SCAN single point with density of states (6 atoms, 8×8×8 k-mesh, 15×15×15 k-mesh for the density of states): 21 s on 4 vCPUs (AMD EPYC)."]}}